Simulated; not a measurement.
{"series": "Al0.75Sc0.25N with n Mg on cation sites and n Hf on cation sites, in a cell of 48 formula units, stress-free", "what_changes": "the number n", "about": "These values are gathered from the members' own records, and the series may have further members that aren't given here. A pair of members is compared in the methods that have both. The methods disagree on it if two put it in opposite orders, each by more than any stated margin, and it's otherwise too close to tell if one is within that margin. Signs are counted likewise. A percentage is null where the mean size is within the margin. Agreement between methods doesn't show that they're right.", "quantities": [{"quantity": "the rock salt phase's energy over the wurtzite phase's, in meV per formula unit", "methods_and_checks": ["DFT, from structures that the learned potential PET-MAD proposed. Each semilocal functional has its own relaxations, and any other method is a single point on those of r²SCAN+rVV10. Rock salt's cations are always quasi-random. The nearest checks against measurements follow, for r²SCAN+rVV10. The dopant's share past which rock salt is lower than wurtzite, against where it first appears in films: 33% off on 4 values (mark 25%). This missed our marks. It's 49% against 35 to 40% in AlScN, 37% against 58% in ZnMgO, and 19% against 30% in AlCrN."], "members": [{"member": "n = 0 (Al36Sc12N48)", "r²SCAN+rVV10": 157.7, "r²SCAN": 202.4, "PBEsol": 74.5, "LDA": 53.4, "HSE06": 160.3}, {"member": "n = 1 (Al34Sc12HfMgN48)", "r²SCAN+rVV10": 145.3, "r²SCAN": 190.3, "PBEsol": 64.4, "LDA": 43.2, "HSE06": 149.7}, {"member": "n = 2 (Al32Sc12Hf2Mg2N48)", "r²SCAN+rVV10": 118.8, "r²SCAN": 164.2, "PBEsol": 43.1, "LDA": 21.7, "HSE06": 124.7}, {"member": "n = 4 (Al28Sc12Hf4Mg4N48)", "r²SCAN+rVV10": 50.0, "r²SCAN": 96.3, "PBEsol": -17.2, "LDA": -41.1, "HSE06": 61.4}], "agreement": {"margin": 2.0, "all methods": {"on_each_member's_sign": {"agree": 3, "disagree": 1}, "on_each_pair's_order": {"agree": 6, "disagree": 0}}, "r²SCAN against r²SCAN+rVV10": {"on_each_member's_sign": {"agree": 4, "disagree": 0}, "on_each_pair's_order": {"agree": 6, "disagree": 0}, "mean_difference": 45.4, "mean_absolute_difference_as_percent_of_the_mean_size": 38.4, "mean_absolute_difference_in_changes_between_members_as_percent_of_their_mean_size": 1.5}, "PBEsol against r²SCAN+rVV10": {"on_each_member's_sign": {"agree": 3, "disagree": 1}, "on_each_pair's_order": {"agree": 6, "disagree": 0}, "mean_difference": -76.8, "mean_absolute_difference_as_percent_of_the_mean_size": 65.1, "mean_absolute_difference_in_changes_between_members_as_percent_of_their_mean_size": 15.2}, "LDA against r²SCAN+rVV10": {"on_each_member's_sign": {"agree": 3, "disagree": 1}, "on_each_pair's_order": {"agree": 6, "disagree": 0}, "mean_difference": -98.6, "mean_absolute_difference_as_percent_of_the_mean_size": 83.6, "mean_absolute_difference_in_changes_between_members_as_percent_of_their_mean_size": 12.8}, "HSE06 against r²SCAN+rVV10": {"on_each_member's_sign": {"agree": 4, "disagree": 0}, "on_each_pair's_order": {"agree": 6, "disagree": 0}, "mean_difference": 6.08, "mean_absolute_difference_as_percent_of_the_mean_size": 5.2, "mean_absolute_difference_in_changes_between_members_as_percent_of_their_mean_size": 8.0}}}, {"quantity": "the wurtzite phase's gap, in eV", "methods_and_checks": ["DFT, from structures that the learned potential PET-MAD proposed. Each semilocal functional has its own relaxations, and any other method is a single point on those of r²SCAN+rVV10. The gap counts a defect's level. The nearest checks against measurements follow. The HSE06 gap, against AlScN, AlBN, AlYN and ZnMgO films: 12% off on 13 values (mark 10%); the changes are 39% off; 7 of 8 go the right way. This missed our marks."], "members": [{"member": "n = 0 (Al36Sc12N48)", "r²SCAN+rVV10": 3.93, "r²SCAN": 3.97, "PBEsol": 3.43, "LDA": 3.4, "HSE06": 4.81}, {"member": "n = 1 (Al34Sc12HfMgN48)", "r²SCAN+rVV10": 3.86, "r²SCAN": 3.88, "PBEsol": 3.37, "LDA": 3.34, "HSE06": 4.75}, {"member": "n = 2 (Al32Sc12Hf2Mg2N48)", "r²SCAN+rVV10": 3.51, "r²SCAN": 3.53, "PBEsol": 3.08, "LDA": 3.06, "HSE06": 4.35}, {"member": "n = 4 (Al28Sc12Hf4Mg4N48)", "r²SCAN+rVV10": 2.78, "r²SCAN": 2.8, "PBEsol": 2.41, "LDA": 2.38, "HSE06": 3.6}], "agreement": {"margin": 0.03, "all methods": {"on_each_member's_sign": {"agree": 4, "disagree": 0}, "on_each_pair's_order": {"agree": 6, "disagree": 0}}, "r²SCAN against r²SCAN+rVV10": {"on_each_member's_sign": {"agree": 4, "disagree": 0}, "on_each_pair's_order": {"agree": 6, "disagree": 0}, "mean_difference": 0.025, "mean_absolute_difference_as_percent_of_the_mean_size": 0.7, "mean_absolute_difference_in_changes_between_members_as_percent_of_their_mean_size": 1.6}, "PBEsol against r²SCAN+rVV10": {"on_each_member's_sign": {"agree": 4, "disagree": 0}, "on_each_pair's_order": {"agree": 6, "disagree": 0}, "mean_difference": -0.447, "mean_absolute_difference_as_percent_of_the_mean_size": 12.7, "mean_absolute_difference_in_changes_between_members_as_percent_of_their_mean_size": 11.8}, "LDA against r²SCAN+rVV10": {"on_each_member's_sign": {"agree": 4, "disagree": 0}, "on_each_pair's_order": {"agree": 6, "disagree": 0}, "mean_difference": -0.475, "mean_absolute_difference_as_percent_of_the_mean_size": 13.5, "mean_absolute_difference_in_changes_between_members_as_percent_of_their_mean_size": 12.1}, "HSE06 against r²SCAN+rVV10": {"on_each_member's_sign": {"agree": 4, "disagree": 0}, "on_each_pair's_order": {"agree": 6, "disagree": 0}, "mean_difference": 0.857, "mean_absolute_difference_as_percent_of_the_mean_size": 24.4, "mean_absolute_difference_in_changes_between_members_as_percent_of_their_mean_size": 6.6}}}, {"quantity": "the barrier to uniform reversal by the layered hexagonal structure, in meV per formula unit", "methods_and_checks": ["DFT, from structures that the learned potential PET-MAD proposed. Each semilocal functional has its own relaxations, and any other method is a single point on those of r²SCAN+rVV10. A barrier is its top over the starting state, so it leaves out the larger climb from any lower structure on the way. Barriers have no measured values. The nearest checks against measurements follow, for r²SCAN+rVV10. The steepest slope of a uniform reversal's energy against its polarisation, in stress-free cells, against alloy films' coercive fields: 4.0 times as large on 9 values (mark 50%). This missed our marks. In clamped AlScN it's 6 times. Films switch by nuclei and moving walls. That slope's relative changes, against those of coercive fields: the changes are 39% off; 12 of 14 go the right way. This met our marks."], "members": [{"member": "n = 0 (Al36Sc12N48)", "r²SCAN+rVV10": 117.4, "r²SCAN": 126.8, "PBEsol": 85.4, "LDA": 79.8, "HSE06": 115.3}, {"member": "n = 1 (Al34Sc12HfMgN48)", "r²SCAN+rVV10": 107.2, "r²SCAN": 116.6, "PBEsol": 75.6, "LDA": 69.8, "HSE06": 105.0}, {"member": "n = 2 (Al32Sc12Hf2Mg2N48)", "r²SCAN+rVV10": 87.4, "r²SCAN": 96.4, "PBEsol": 59.4, "LDA": 53.7, "HSE06": 85.4}, {"member": "n = 4 (Al28Sc12Hf4Mg4N48)", "r²SCAN+rVV10": 52.0, "r²SCAN": 61.1, "PBEsol": 28.1, "LDA": 21.8, "HSE06": 50.6}], "agreement": {"margin": 2.0, "all methods": {"on_each_member's_sign": {"agree": 4, "disagree": 0}, "on_each_pair's_order": {"agree": 6, "disagree": 0}}, "r²SCAN against r²SCAN+rVV10": {"on_each_member's_sign": {"agree": 4, "disagree": 0}, "on_each_pair's_order": {"agree": 6, "disagree": 0}, "mean_difference": 9.22, "mean_absolute_difference_as_percent_of_the_mean_size": 10.1, "mean_absolute_difference_in_changes_between_members_as_percent_of_their_mean_size": 0.7}, "PBEsol against r²SCAN+rVV10": {"on_each_member's_sign": {"agree": 4, "disagree": 0}, "on_each_pair's_order": {"agree": 6, "disagree": 0}, "mean_difference": -28.9, "mean_absolute_difference_as_percent_of_the_mean_size": 31.7, "mean_absolute_difference_in_changes_between_members_as_percent_of_their_mean_size": 12.9}, "LDA against r²SCAN+rVV10": {"on_each_member's_sign": {"agree": 4, "disagree": 0}, "on_each_pair's_order": {"agree": 6, "disagree": 0}, "mean_difference": -34.7, "mean_absolute_difference_as_percent_of_the_mean_size": 38.2, "mean_absolute_difference_in_changes_between_members_as_percent_of_their_mean_size": 12.0}, "HSE06 against r²SCAN+rVV10": {"on_each_member's_sign": {"agree": 4, "disagree": 0}, "on_each_pair's_order": {"agree": 6, "disagree": 0}, "mean_difference": -1.93, "mean_absolute_difference_as_percent_of_the_mean_size": 2.1, "mean_absolute_difference_in_changes_between_members_as_percent_of_their_mean_size": 1.2}}}, {"quantity": "the barrier on the lowest free path found, in meV per formula unit", "methods_and_checks": ["DFT, from structures that the learned potential PET-MAD proposed. Each semilocal functional has its own relaxations, and any other method is a single point on those of r²SCAN+rVV10. A barrier is its top over the starting state, so it leaves out the larger climb from any lower structure on the way. On a free path the rows of atoms needn't reverse in step, so its barrier depends on the cell's size. The main method is r²SCAN+rVV10. The other methods have only the saddle that is highest in the main one. Barriers have no measured values. The nearest checks against measurements follow, for r²SCAN+rVV10. The steepest slope of a uniform reversal's energy against its polarisation, in stress-free cells, against alloy films' coercive fields: 4.0 times as large on 9 values (mark 50%). This missed our marks. In clamped AlScN it's 6 times. Films switch by nuclei and moving walls. That slope's relative changes, against those of coercive fields: the changes are 39% off; 12 of 14 go the right way. This met our marks."], "members": [{"member": "n = 0 (Al36Sc12N48)", "r²SCAN+rVV10": 75.2, "r²SCAN": 73.2, "PBEsol": 71.4, "LDA": 73.4, "HSE06": 72.3}, {"member": "n = 1 (Al34Sc12HfMgN48)", "r²SCAN+rVV10": 70.1, "r²SCAN": 67.9, "PBEsol": 66.3, "LDA": 68.2, "HSE06": 66.5}, {"member": "n = 2 (Al32Sc12Hf2Mg2N48)", "note": "Its own record lists a doubt. In LDA no saddle was found near the free path's top, so it has no value there.", "r²SCAN+rVV10": 69.6, "r²SCAN": 67.0, "PBEsol": 64.6, "HSE06": 65.5}, {"member": "n = 4 (Al28Sc12Hf4Mg4N48)", "note": "Its own record lists a doubt. In LDA no saddle was found near the free path's top, so it has no value there.", "r²SCAN+rVV10": 45.0, "r²SCAN": 54.4, "PBEsol": 16.6, "HSE06": 43.3}], "agreement": {"margin": 2.0, "all methods": {"on_each_member's_sign": {"agree": 4, "disagree": 0}, "on_each_pair's_order": {"agree": 5, "disagree": 0, "too_close_to_tell": 1}}, "r²SCAN against r²SCAN+rVV10": {"on_each_member's_sign": {"agree": 4, "disagree": 0}, "on_each_pair's_order": {"agree": 5, "disagree": 0, "too_close_to_tell": 1}, "mean_difference": 0.65, "mean_absolute_difference_as_percent_of_the_mean_size": 6.2, "mean_absolute_difference_in_changes_between_members_as_percent_of_their_mean_size": 39.7}, "PBEsol against r²SCAN+rVV10": {"on_each_member's_sign": {"agree": 4, "disagree": 0}, "on_each_pair's_order": {"agree": 5, "disagree": 0, "too_close_to_tell": 1}, "mean_difference": -10.2, "mean_absolute_difference_as_percent_of_the_mean_size": 15.8, "mean_absolute_difference_in_changes_between_members_as_percent_of_their_mean_size": 82.3}, "HSE06 against r²SCAN+rVV10": {"on_each_member's_sign": {"agree": 4, "disagree": 0}, "on_each_pair's_order": {"agree": 5, "disagree": 0, "too_close_to_tell": 1}, "mean_difference": -3.07, "mean_absolute_difference_as_percent_of_the_mean_size": 4.7, "mean_absolute_difference_in_changes_between_members_as_percent_of_their_mean_size": 8.7}, "LDA against r²SCAN+rVV10": {"on_each_member's_sign": {"agree": 2, "disagree": 0}, "on_each_pair's_order": {"agree": 1, "disagree": 0}, "mean_difference": -1.85, "mean_absolute_difference_as_percent_of_the_mean_size": 2.5, "mean_absolute_difference_in_changes_between_members_as_percent_of_their_mean_size": 2.0}}}, {"quantity": "the polarisation that reverses by the layered hexagonal structure, in μC/cm²", "methods_and_checks": ["DFT, from structures that the learned potential PET-MAD proposed. Each semilocal functional has its own relaxations, and any other method is a single point on those of r²SCAN+rVV10. The nearest checks against measurements follow, for r²SCAN+rVV10. The polarisation, against the remanent one of AlScN, AlBN, AlYN, AlGdN, GaScN and ZnMgO films: 7% off on 15 values (mark 10%); the changes are 37% off; 6 of 6 go the right way. This met our marks."], "members": [{"member": "n = 0 (Al36Sc12N48)", "r²SCAN+rVV10": 116.9, "r²SCAN": 117.3, "PBEsol": 115.6, "LDA": 116.6}, {"member": "n = 1 (Al34Sc12HfMgN48)", "r²SCAN+rVV10": 114.9, "r²SCAN": 115.3, "PBEsol": 113.5, "LDA": 114.3}, {"member": "n = 2 (Al32Sc12Hf2Mg2N48)", "r²SCAN+rVV10": 111.6, "r²SCAN": 112.3, "PBEsol": 109.8, "LDA": 110.3}, {"member": "n = 4 (Al28Sc12Hf4Mg4N48)", "r²SCAN+rVV10": 104.5, "r²SCAN": 105.9, "PBEsol": 101.3, "LDA": 100.3}], "agreement": {"margin": 0.3, "all methods": {"on_each_member's_sign": {"agree": 4, "disagree": 0}, "on_each_pair's_order": {"agree": 6, "disagree": 0}}, "r²SCAN against r²SCAN+rVV10": {"on_each_member's_sign": {"agree": 4, "disagree": 0}, "on_each_pair's_order": {"agree": 6, "disagree": 0}, "mean_difference": 0.725, "mean_absolute_difference_as_percent_of_the_mean_size": 0.6, "mean_absolute_difference_in_changes_between_members_as_percent_of_their_mean_size": 8.1}, "PBEsol against r²SCAN+rVV10": {"on_each_member's_sign": {"agree": 4, "disagree": 0}, "on_each_pair's_order": {"agree": 6, "disagree": 0}, "mean_difference": -1.93, "mean_absolute_difference_as_percent_of_the_mean_size": 1.7, "mean_absolute_difference_in_changes_between_members_as_percent_of_their_mean_size": 15.1}, "LDA against r²SCAN+rVV10": {"on_each_member's_sign": {"agree": 4, "disagree": 0}, "on_each_pair's_order": {"agree": 6, "disagree": 0}, "mean_difference": -1.6, "mean_absolute_difference_as_percent_of_the_mean_size": 1.4, "mean_absolute_difference_in_changes_between_members_as_percent_of_their_mean_size": 30.6}}}]}